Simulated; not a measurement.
{"formula": "Sc4RhIn3", "space_group": "P4/mmm", "property": "orbital make-up of the electronic states", "method": {"name": "r²SCAN, with Löwdin's projections of the states", "program": "our DFT code", "known_error": "In our tests on 61 crystals, our DFT code and VASP agreed within 0.05 eV on a centre and 1 point on a share nine times in ten, but another choice of orbitals often changes a share by 10 to 60% of itself, and typically moves a centre by 0.1 eV, or by 0.3 for an early metal's d and 0.7 for a metal's p."}, "notes": ["Our DFT code projects the states on free atoms' orbitals, made orthogonal by Löwdin's method, and our own script averages over energy, so counts and shares are approximate.", "A shell's centre is the mean energy of the middle 80% of its filled states, over all its element's atoms, and its marks are the means around their 10% and 90% points. Its count includes its share of the bonds, so a formally empty shell has one too.", "Energies are from the Fermi level, and states are counted down to −12 eV, or −17 for Sc 3d, In 5s and In 5p. A shell may have gaps between its marks, so its centre is a mean and needn't be a level. Weight in a distant band can pull a mark far out, and the centre too.", "Densities of states are of both spins, and are converged to about 5%, except beside narrow peaks and in dips. Those at the Fermi level are averaged over about 0.1 eV, so beside a steep edge they take in its tail.", "The rest of the states lies in shells that aren't named, such as most elements' outer s, or in no orbital, as between the atoms. Most metals' empty p shells aren't projected on, so their neighbours' counts and shares take in part of that weight.", "The d shell of Sc is wide enough to take in part of the neighbours' states, so its weight in the filled states and at the Fermi level can be too high.", "These states are calculated without spin–orbit coupling, which would split In 5p.", "The remaining notes are on the crystal's structure and ground state.", "r²SCAN can give a metal moments that are too large, or that the real one lacks, and can choose the wrong order."], "caution": "The crystal's structure or ground state is in some doubt; see the notes after the results.", "values": {"filled_shells": {"Sc 3d": {"electrons_per_atom": 1.8, "centre_eV": -1.89, "lower_mark_eV": -4.6, "upper_mark_eV": -0.3}, "Rh 4d": {"electrons_per_atom": 8.4, "centre_eV": -3.16, "lower_mark_eV": -4.1, "upper_mark_eV": -2.0}, "In 5s": {"electrons_per_atom": 1.2, "centre_eV": -5.91, "lower_mark_eV": -8.1, "upper_mark_eV": -2.7}, "In 5p": {"electrons_per_atom": 2.5, "centre_eV": -2.58, "lower_mark_eV": -6.3, "upper_mark_eV": -0.7}}, "states_at_the_fermi_level_per_eV_per_atom": 0.55, "mean_states_per_eV_per_atom_in_ranges_from_the_fermi_level": {"−1.5 to 0 eV": 0.55, "−0.3 to 0 eV": 0.45, "0 to 0.3 eV": 0.72, "0 to 1.5 eV": 0.91}, "shares_at_the_fermi_level_percent": {"Sc 3d": 65, "In 5p": 15, "Rh 4d": 12, "In 5s": 1, "the rest": 8}, "states_at_the_fermi_level_per_eV_per_atom_of_its_element": {"Sc 3d": 0.72, "Rh 4d": 0.51, "In 5s": 0.02, "In 5p": 0.22}}, "structure": {"cell": {"a": 3.186, "c": 16.49}, "sites": [["Sc", "2g", 0, 0, 0.0988], ["Sc", "2g", 0, 0, 0.3671], ["Rh", "1c", 0.5, 0.5, 0], ["In", "1d", 0.5, 0.5, 0.5], ["In", "2h", 0.5, 0.5, 0.2354]], "relaxed_in": "r²SCAN", "starting_structure": "a calculated one from the Alexandria database"}, "ground_state": {"method": "r²SCAN", "program": "our DFT code", "energy_above_hull_meV_per_atom": 17, "magnetic_order": "antiferromagnetic", "kind_of_order_is_decided_in_this_method": false}, "notes_on_the_results": {"notes": ["Within 1.5 eV of the Fermi level the density of states, per eV and atom and averaged over about 0.1 eV, is highest (1.32) at +1.40 eV. Within 1.5 eV of the Fermi level it is lowest (0.42) at −0.20 eV.", "The remaining notes are on the crystal's structure and ground state.", "The magnetic order is undecided, since the lowest states are too close to rank with confidence."]}, "run_times": {"this_property": ["Our DFT code, r²SCAN single point with density of states (16 atoms, 363 k-points, 1,323-point k-mesh for the density of states, spin-polarised): 1.8 min on 16 vCPUs (AMD EPYC)."]}}